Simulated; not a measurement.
{"formula": "Fr2PbPoSe", "space_group": "P2_1/m", "property": "electric field gradients and quadrupole couplings", "method": {"name": "r²SCAN+rVV10", "program": "dft", "known_error": "In our tests on 74 crystals, 83 quadrupole couplings of various elements lay typically 10% from the measured ones, and within 25% four times in five, though small ones can be far off."}, "notes": ["The gradients are for atoms at rest. Vzz is the tensor's principal value of largest size. A site's number counts its element's sites in the structure's order.", "Spin–orbit coupling is left out, which can move the gradients at and beside Pb and Po. In our tests it moved some heavy elements' by next to nothing, and Bi's in Bi₂Se₃ by over half.", "The remaining notes are on the crystal's structure and ground state.", "Nearly all the compounds of Fr and Po from which the hull is built are copies of like elements' compounds, so a missing competing phase is likelier than usual.", "The ground state's two gaps alone don't show whether spin–orbit coupling has inverted the bands.", "Without spin–orbit coupling, the gap in r²SCAN+rVV10 of a compound of Pb, Bi or Po can be far wider than the real one, as it is in PbTe and Bi₂Te₃.", "With spin–orbit coupling a gap in r²SCAN+rVV10 is usually too narrow, unless the bands are inverted, so it needn't be nearer the real one than the gap without."], "caution": "Some of these results are doubtful; see the notes after them.", "values": {"sites": {"Fr1": {"Vzz_1e21_V_per_m2": -4.94, "asymmetry": 0.08, "Vzz_axis": "at 54° to its shortest bond (to Se)"}, "Fr2": {"Vzz_1e21_V_per_m2": 19.9, "asymmetry": 0.91, "Vzz_axis": "at 86° to its shortest bond (to Se)"}, "Pb": {"Vzz_1e21_V_per_m2": -30.2, "asymmetry": 0.0}, "Po": {"Vzz_1e21_V_per_m2": -59.6, "asymmetry": 0.43}, "Se": {"Vzz_1e21_V_per_m2": 23.2, "asymmetry": 0.12}}}, "structure": {"cell": {"a": 10.102, "b": 4.781, "c": 10.814, "beta": 102.89}, "sites": [["Fr", "2e", 0.1341, 0.25, 0.3842], ["Fr", "2e", 0.2872, 0.25, 0.8989], ["Pb", "2e", 0.5162, 0.25, 0.379], ["Po", "2e", 0.6307, 0.25, 0.7945], ["Se", "2e", 0.7743, 0.25, 0.3548]], "relaxed_in": "r²SCAN+rVV10", "starting_structure": "a guess, made by putting other elements into another crystal's structure, with its cell estimated from like compounds, by learned potentials and a fit to DFT's volumes"}, "ground_state": {"method": "r²SCAN+rVV10", "program": "dft", "energy_above_hull_meV_per_atom": 10, "magnetic_order": "none"}, "notes_on_the_results": {"notes": ["We haven't compared a gradient at Fr1, Fr2, Pb and Po with measurement, so the known error doesn't cover it.", "Where the asymmetry is near 1, Vzz's sign and axis say little."]}, "run_times": {"this_property": ["r²SCAN+rVV10 single point with electric field gradients (10 atoms, 80 k-points): 19 s on 16 vCPUs (Intel Xeon)."]}}